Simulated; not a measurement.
{"formula": "Cu4AuGa", "space_group": "Pmmn", "property": "Mössbauer parameters", "of": {"nucleus": "197Au"}, "method": {"name": "r²SCAN", "program": "dft", "known_error": "Those of linear gold(I) were 11 to 38% too small, and those of square-planar gold(III) up to 1.9 mm/s off, most of all where the measured one is near zero."}, "notes": ["Spin–orbit coupling is left out, which can move the gradients at and beside Au. In our tests it moved some heavy elements' by next to nothing, and Bi's in Bi₂Se₃ by over half.", "The line was fitted to shifts from −1.47 to +2.45 mm/s, so one outside that range may be further off."], "structure": {"origin_choice": 2, "cell": {"a": 3.676, "b": 7.95, "c": 5.346}, "sites": [["Cu", "4e", 0.25, 0.5746, 0.1185], ["Cu", "4e", 0.25, 0.5846, 0.6318], ["Au", "2a", 0.25, 0.25, 0.6314], ["Ga", "2a", 0.25, 0.25, 0.1257]], "relaxed_in": "r²SCAN", "starting_structure": "a calculated one from the Alexandria database"}, "values": {"sites": {"Au": {"isomer_shift_mm_per_s": null, "quadrupole_splitting_mm_per_s": 0.7, "Vzz_1e21_V_per_m2": 6.54, "asymmetry": 0.3, "Vzz_axis": "along c (towards a neighbouring Ga)"}}}, "ground_state": {"method": "r²SCAN", "program": "dft", "energy_above_hull_meV_per_atom": 14, "magnetic_order": "none"}, "notes_on_the_results": {"notes": ["The parameters are for atoms at rest. Velocities are for the γ ray of 77.3 keV. The splitting has the sign of eQVzz, for the ground level's tabulated quadrupole moment Q of +547 mb (Stone, IAEA, INDC(NDS)-0833, 2021).", "At Au the isomer shift comes out as +2.51 mm/s.", "At Au, a coarser mesh of k-points changes the quadrupole splitting by 0.04 mm/s.", "By Löwdin's projections in the DFT code, Au's d orbitals hold 9.69 electrons, and dxy + dx²−y² − (dxz + dyz)/2 − dz² is +0.06, with z along the axis of Vzz. These counts move charge from anions to cations, so they compare only between sites with like neighbours, and to about 0.03 electron. A positive imbalance makes Vzz more positive, but uneven p orbitals, which aren't counted, often outweigh it.", "The isomer shift is against a source in Pt, from the density at the nucleus by a straight line that is fitted to the measured shifts of 12 sites. It misses those by nearly a fifth of their range, so the shift isn't given as a value."]}, "run_times": {"this_property": ["r²SCAN single point with electric field gradients (12 atoms, 1,170 k-points): 60 s on 4 vCPUs (Intel Xeon).", "r²SCAN single point with electric field gradients on a coarser k-mesh as a check (12 atoms, 560 k-points): 33 s on 4 vCPUs (Intel Xeon).", "r²SCAN single point (12 atoms, 560 k-points): 66 s on 4 vCPUs (AMD EPYC).", "Together these used 11 vCPU-minutes."]}}